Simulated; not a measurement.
{"formula": "Y2MnC2", "space_group": "C2/m", "property": "altermagnetism and spin splitting", "method": {"name": "r²SCAN", "program": "dft", "known_error": "Its classing of a given order agreed with a second analysis for all 137 antiferromagnets in our tests, so it is as sure as the calculated order and structure."}, "notes": ["The remaining notes are on the crystal's structure and ground state.", "r²SCAN can give a metal moments that are too large, or that the real one lacks, and can choose the wrong order."], "caution": "The crystal's structure or ground state is in some doubt; see the notes after the results.", "values": {"is_altermagnet": false, "largest_spin_moment_within_a_sphere_μB": 2.35}, "structure": {"cell": {"a": 11, "b": 5.083, "c": 6.734, "beta": 119.59}, "sites": [["Y", "4i", 0.0323, 0, 0.2712], ["Y", "4i", 0.3211, 0, 0.8905], ["Mn", "4i", 0.3683, 0, 0.3722], ["C", "4i", 0.1855, 0, 0.1117], ["C", "4i", 0.4861, 0, 0.709]], "relaxed_in": "r²SCAN", "starting_structure": "a calculated one from the Alexandria database"}, "ground_state": {"method": "r²SCAN", "program": "dft", "energy_above_hull_meV_per_atom": 30, "magnetic_order": "antiferromagnetic"}, "notes_on_the_results": {"notes": ["In the calculated order, spins are parallel out to 2.54 Å, and opposed in all of the Mn–Mn pairs at 4.54 Å and in all at 5.05 Å. The real crystal's pattern can be another.", "It isn't an altermagnet, since a translation takes one spin's atoms to the other's, which makes the two spins' bands the same at every k-point. None of the orders that were searched is one.", "The remaining notes are on the crystal's structure and ground state.", "Another structure of this formula, one built by analogy with a form of Y₂ReC₂, in space group Pnma, lies 6 meV per atom below the crystal."]}}